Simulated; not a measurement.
{"formula": "Ni6RuGa", "space_group": "Fmmm", "property": "relaxed structure and formation energy", "method": {"name": "r²SCAN", "program": "dft", "known_error": "On magnetic metals in our tests, it missed measured formation enthalpies by 0.08 eV per atom and volumes by 2% on average. Its competing phases and elements may have used any of our builds. Put on one zero, their energies agreed within 0.13 meV per atom in nine of ten, but about one magnetic run in fifty ended in another state."}, "notes": ["A learned potential took the relaxation's first steps, and DFT finished it. No distortion of lower symmetry was looked for, except any that an order of spins or orbitals brings, so the crystal may be unstable against one.", "The hull is built from a list of measured and predicted phases of these elements, in the same method. Most of those were relaxed by a learned potential and then loosely by DFT, which in a few left the potential's cell as it was.", "In our tests the cohesive energies of 22 transition metals missed by 0.4 eV per atom on average, and a compound carries its elements' errors in proportion.", "The states at the Fermi level are averaged over about 0.1 eV.", "A label such as Ni1 counts that element's sites, in the structure's order.", "The formation energy is relative to ferromagnetic fcc Ni, hcp Ru and α-Ga.", "Our list of phases has no other structure of this formula, so none was compared.", "The calculation leaves out spin–orbit coupling, which is strong on Ru, and can change or remove the moments, and with them the order and any gap.", "r²SCAN can give a metal moments that are too large, or that the real one lacks, and can choose the wrong order."], "values": {"formation_energy_eV_per_atom": -0.056, "energy_above_hull_meV_per_atom": 83, "cohesive_energy_eV_per_atom": 4.69, "band_gap_eV": 0.0, "states_at_fermi_level_per_eV_per_atom": 0.88, "unenhanced_sommerfeld_coefficient_mJ_per_K2_per_mol_of_atoms": 2.08, "density_g_per_cm3": 9.58, "volume_Å3_per_atom": 11.33, "magnetic_order": "ferromagnetic", "kind_of_order_is_decided_in_this_method": true, "net_moment_μB_per_formula_unit": 4.6, "dimensions_of_bonding": 3, "is_polar": false, "nearest_neighbours_Å": {"Ni–Ni": 2.41, "Ru–Ga": 2.52}, "neighbours": {"Ni1": "10 Ni (8 at 2.49 and 2 at 2.52 Å), 1 Ga at 2.52 Å and 1 Ru at 2.53 Å [cuboctahedron]", "Ni2": "8 Ni at 2.41 to 2.64 Å, 2 Ru at 2.55 Å and 2 Ga at 2.55 Å [cuboctahedron]", "Ru": "2 Ga at 2.52 Å and 10 Ni (2 at 2.53 and 8 at 2.55 Å) [cuboctahedron]", "Ga": "2 Ru at 2.52 Å and 10 Ni (2 at 2.52 and 8 at 2.55 Å) [cuboctahedron]"}, "lowest_mixture_of_other_formulas": [{"formula": "Ni3Ga", "space_group": "Pm-3m", "share_of_atoms": 0.5, "formation_energy_eV_per_atom": -0.278, "structure_is_from": "the Materials Project"}, {"formula": "Ni", "share_of_atoms": 0.375}, {"formula": "Ru", "share_of_atoms": 0.125}], "energy_above_that_mixture_meV_per_atom": 83}, "structure": {"cell": {"a": 5.036, "b": 7.127, "c": 10.1}, "sites": [["Ni", "8i", 0, 0, 0.2501], ["Ni", "16j", 0.25, 0.25, 0.1307], ["Ru", "4a", 0, 0, 0], ["Ga", "4b", 0, 0, 0.5]], "relaxed_in": "r²SCAN", "before_relaxation": {"source": "a calculated one from the Alexandria database", "space_group": "Fmmm", "cell": {"a": 5.082, "b": 7.246, "c": 10.118}, "sites": [["Ni", "8i", 0, 0, 0.2479], ["Ni", "16j", 0.25, 0.25, 0.128], ["Ru", "4a", 0, 0, 0], ["Ga", "4b", 0, 0, 0.5]]}}, "run_times": {"relaxation_and_ground_state": ["The learned potential PET-OMat, first guess at the structure, which DFT may not use (8 atoms): 8 s on 4 vCPUs (AMD EPYC).", "r²SCAN single point, 7 runs (8 atoms): from 6 s (384 k-points, light settings) to 29 s (384 k-points, spin-polarised, light settings) on 4 vCPUs (AMD EPYC), summing to 95 s.", "r²SCAN single point, 25 runs (spin-polarised): from 9 s (16 atoms, 192 k-points, light settings) to 53 s (16 atoms, 576 k-points) on 16 vCPUs, summing to 6.7 min.", "r²SCAN relaxation, 5 runs (spin-polarised, 6 steps): from 20 s (8 atoms, 432 k-points) to 45 s (16 atoms, 240 k-points) on 16 vCPUs, summing to 2.8 min.", "r²SCAN relaxation (16 atoms, 216 k-points, spin-polarised, 6 steps): 1.8 min on 16 vCPUs (AMD EPYC).", "r²SCAN single point, 3 runs (16 atoms, spin-polarised): from 57 s to 1.9 min (both of those: 576 k-points) on 16 vCPUs (AMD EPYC), summing to 4.1 min.", "r²SCAN single point with band energies (8 atoms, 1,152 k-points, bands at 408 k-points, spin-polarised): 28 s on 16 vCPUs (AMD EPYC).", "Together these used 4.3 vCPU-hours."]}}